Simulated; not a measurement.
{"formula": "RbAu(SO4)2", "space_group": "P-1", "property": "dielectric response", "method": {"name": "r²SCAN perturbation theory, at 0 K", "program": "dft", "known_error": "In our tests against measurements, in r²SCAN, electronic permittivities under 5, in transition metals' compounds, were typically 10% off (4 crystals), and static ones under 20 were 4% off (85, mostly measured at room temperature)."}, "notes": ["The indices and the reflectance, at normal incidence, hold well below the gap and above the vibrations, and the polarisability is by Clausius and Mossotti's relation. A single permittivity is a mean over directions, and the single index and the reflectance follow from the mean electronic permittivity. The principal indices are listed lowest first, and the birefringence is their spread.", "Tensors have x along a and y in the plane of a and b, and a Born tensor is that of the atom at its site's listed position, with a row for each direction of the field. An element's sites are numbered in the structure's order.", "The listed frequencies are harmonic, at Γ and transverse, with each degenerate set given once. Stability away from Γ wasn't calculated.", "The values leave out spin–orbit coupling.", "The remaining notes are on the crystal's structure and ground state.", "In our tests on compounds of Rh, Ir, Pd, Pt or Au with oxygen or a halogen, the gap in r²SCAN was typically 30 to 50% narrower than HSE06's, which may itself be too wide."], "values": {"static_permittivity": 6.12, "electronic_permittivity": 3.11, "ionic_permittivity": 3.01, "refractive_index": 1.76, "principal_refractive_indices": [1.514, 1.827, 1.924], "birefringence": 0.41, "reflectance_below_the_gap": 0.076, "electronic_polarisability_Å3_per_formula_unit": 17.5, "static_permittivity_tensor": [[7.65, 0.27, 0.43], [0.27, 4.45, 1.08], [0.43, 1.08, 6.25]], "electronic_permittivity_tensor": [[3.64, 0.27, -0.12], [0.27, 2.55, 0.39], [-0.12, 0.39, 3.15]], "born_charges_e": [{"site": "Rb", "mean": 1.46, "tensor": [[1.23, 0.09, -0.01], [-0.01, 1.32, 0.2], [-0.05, -0.08, 1.83]]}, {"site": "Au", "mean": 2.1, "tensor": [[3.05, 0.92, -0.56], [0.5, 1.29, 0.44], [-0.13, 0.62, 1.95]]}, {"site": "S", "mean": 3.4, "tensor": [[4.14, -2.29, 1.08], [0.28, 2.6, 0.55], [-0.36, 0.49, 3.46]]}, {"site": "O1", "mean": -1.26, "tensor": [[-1.81, 0.23, -1.43], [-0.31, -0.64, -0.29], [-0.65, -0.04, -1.33]]}, {"site": "O2", "mean": -1.32, "tensor": [[-1.87, 1.29, 0.76], [0.38, -0.93, -0.22], [0.66, -0.5, -1.15]]}, {"site": "O3", "mean": -1.33, "tensor": [[-1.34, 0.26, 0.26], [-0.13, -0.9, 0.05], [0.63, 0.18, -1.75]]}, {"site": "O4", "mean": -1.27, "tensor": [[-1.26, 0.01, -0.39], [-0.47, -1.44, -0.41], [-0.19, -0.4, -1.12]]}], "infrared_active_frequencies_cm-1": [52, 74, 88, 101, 169, 183, 255, 289, 321, 432, 560, 572, 606, 702, 856, 901, 1149, 1296], "permittivity_that_each_adds": [0.55, 0.22, 0.57, 0.35, 0.21, 0.05, 0.01, 0.1, 0.23, 0.0, 0.07, 0.05, 0.01, 0.06, 0.32, 0.08, 0.08, 0.04], "other_optical_frequencies_cm-1": [65, 97, 154, 170, 262, 293, 432, 544, 562, 576, 655, 905, 928, 1189, 1303], "highest_polar_longitudinal_frequency_cm-1": 1326}, "structure": {"cell": {"a": 4.221, "b": 5.041, "c": 8.89, "alpha": 78.09, "beta": 89.04, "gamma": 74.19}, "sites": [["Rb", "1a", 0, 0, 0], ["Au", "1g", 0, 0.5, 0.5], ["S", "2i", 0.456, 0.614, 0.7363], ["O", "2i", 0.2162, 0.7369, 0.5951], ["O", "2i", 0.2474, 0.6015, 0.313], ["O", "2i", 0.3226, 0.4498, 0.8604], ["O", "2i", 0.4558, 0.1469, 0.2309]], "relaxed_in": "r²SCAN", "starting_structure": "a measured one from the Crystallography Open Database"}, "ground_state": {"method": "r²SCAN", "program": "dft", "energy_above_hull_meV_per_atom": 0, "magnetic_order": "none"}, "notes_on_the_results": {"notes": ["Of the 3.01 that the ions add to the mean permittivity, 0.57 comes from the vibration at 88 cm⁻¹ (kinetic energy 69% Rb, 15% Au and 14% O), 0.55 from that at 52 cm⁻¹ (77% Rb and 14% Au) and 0.35 from that at 101 cm⁻¹ (55% O, 26% Rb and 12% S). The polar vibrations' mean frequency, weighted by what each adds and taken over inverse squares, is 91 cm⁻¹.", "The lowest optical vibration's kinetic energy is 77% Rb and 14% Au, and the highest one's 55% O and 45% S.", "The structure's symmetry forbids piezoelectricity."]}, "run_times": {"this_property": ["r²SCAN DFPT Γ-point phonons, permittivity and Born charges with their ground state (12 atoms, 100 k-points, further k-points of its own for the field's response): 50 s on 16 vCPUs (AMD EPYC)."]}}